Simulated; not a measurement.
{"formula": "V2W3Cr", "space_group": "Cmmm", "property": "Bader charges", "method": {"name": "r²SCAN, with Bader's analysis of the density", "program": "our DFT code", "known_error": "In our tests on over 100 crystals, our DFT code's and VASP's mean charges of an element differed by 0.01 e in the median, and by about 0.3 e at most, in perchlorates, where our DFT code's match a calculation with all the electrons."}, "notes": ["Sites are numbered by element in the order of the structure's list, and are given only where an element's atoms differ by 0.05 e or more.", "A Bader charge is not an oxidation state: in a salt it's usually smaller, and in an alloy it also counts how the atoms share the space.", "Our own script averages the atoms' charges, and gives any maximum of the density on a bond between two like atoms of a non-metal or metalloid to those atoms.", "Electrons between the atoms, as in an electride, count as an atom's unless the density has a maximum there.", "The values leave out spin–orbit coupling.", "The remaining notes are on the crystal's structure and ground state.", "r²SCAN puts the magnetic metals Cr, Fe and Co too low in energy beside many of their compounds, so one that has been made can seem unstable, most of all where that element is among its competing phases."], "values": {"mean_charges_e": {"V": 0.75, "W": -0.57, "Cr": 0.23}, "charges_of_unlike_sites_e": {"W1": -0.61, "W2": -0.56}, "mean_basin_volumes_Å3": {"V": 10.0, "W": 18.0, "Cr": 11.1}}, "structure": {"cell": {"a": 4.306, "b": 12.922, "c": 6.102}, "sites": [["V", "2a", 0, 0, 0], ["V", "2d", 0, 0, 0.5], ["V", "4i", 0, 0.3329, 0], ["W", "4l", 0, 0.5, 0.2523], ["W", "8n", 0, 0.1677, 0.2534], ["Cr", "4j", 0, 0.3333, 0.5]], "relaxed_in": "r²SCAN", "starting_structure": "a calculated one from the Alexandria database"}, "ground_state": {"method": "r²SCAN", "program": "our DFT code", "energy_above_hull_meV_per_atom": 56, "magnetic_order": "none"}, "run_times": {"this_property": ["Our DFT code, r²SCAN single point with Bader charges (12 atoms, 540 k-points): 30 s on 16 vCPUs (Intel Xeon)."]}}